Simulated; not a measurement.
{"formula": "Sr3O(CO4)", "space_group": "I4/mcm", "property": "point defect", "of": {"defect": "Na on Sr's site", "site": ["Sr", "8h", 0.1814, 0.6814, 0]}, "method": {"name": "HSE06 supercell at one k-point, with the atoms held where r²SCAN left them after a search in PBEsol, and corrected for its size", "program": "VASP 6.6.1, with our DFT code for the band gap and the permittivities, and pydefect 0.10.1 for the correction"}, "notes": ["This Na has no valence electron left to give once the defect's charge is −1, so at +1 the further holes are on the host's atoms. Only the nearest neighbours are listed, so longer bonds may be left out.", "The remaining notes are on the crystal's structure and ground state.", "The gap in r²SCAN is typically 20 to 30% too narrow, by our tests."], "caution": "Some of these results are doubtful; see the notes after them.", "structure": {"cell": {"a": 6.816, "c": 10.023}, "sites": [["Sr", "4a", 0, 0, 0.25], ["Sr", "8h", 0.1814, 0.6814, 0], ["C", "4b", 0, 0.5, 0.25], ["O", "4c", 0, 0, 0], ["O", "16l", 0.1182, 0.6182, 0.3328]], "relaxed_in": "r²SCAN", "starting_structure": "a guess, made by putting other elements into a known structure and scaling its cell"}, "values": {"host_band_gap_eV": 6.58, "stable_charges": [1, -1], "transition_levels": [{"charges": "+1/-1", "above_valence_band_eV": 1.04, "below_conduction_band_eV": 5.55}]}, "ground_state": {"method": "r²SCAN", "program": "our DFT code", "energy_above_hull_meV_per_atom": 71, "magnetic_order": "none"}, "notes_on_the_results": {"notes": ["Charges from +3 to −1 were calculated, in a supercell of 72 atoms whose images lie 9.6 Å apart. There, at one mean-value k-point, away from Γ, VASP relaxed 16 defect structures with PBEsol, and then, with r²SCAN, the best at each charge that the defect held. A relaxation stops, often at its first step in the second functional, once it is predicted to gain under 4 meV more in the first or 8 meV in the second, and that gain is counted. One that runs out of steps may have up to 50 meV left. The size correction (after Kumagai and Oba) uses a static permittivity of 13.6 to 17.1 by axis. Of two sites it is on the one that is lowest at a charge of −1, by 0.07 eV in PBEsol. Its other charges were started only there, and on another site its levels may differ.", "VASP then ran HSE06 on four of the defect's structures and on the perfect cell, with the atoms held. Those are the states that were stable in r²SCAN or might become so, and the hybrid hasn't tested any other charge. The valence-band top is the perfect cell's highest level, moved by r²SCAN's step from its k-point to the true top, and the gap of 6.6 eV is HSE06's by our DFT code.", "As the Fermi level rises through the gap, the defect's charge goes from +1 to −1. (+1/−1) lies 1.04 eV above the valence-band top and 5.55 eV below the conduction-band bottom. It takes more than one electron at once (negative U), and there the charge 0 lies 0.71 eV higher.", "Counting from the valence-band top, the study from r²SCAN's energies, in the same gap, has (+1/−1) at 0.97 eV.", "At a charge of −1, it has 8 O at 2.49 to 2.88 Å, where Sr had 8 O at 2.50 to 2.68 Å. At a charge of +1, it has 7 O at 2.20 to 2.68 Å, where Sr had 8 O at 2.50 to 2.68 Å (of which 1 O is now 2.94 Å away), and lies 0.3 Å off the site, and one O atom has moved 1.5 Å off its site, and two O have formed a bond of 1.52 Å.", "At a charge of +1, HSE06 leaves a force of 1.0 eV/Å, net of any in the perfect cell, on an atom, so that state might gain up to some tenths of an eV by relaxing.", "HSE06 often makes so wide a gap too narrow, by a few tenths of an eV or, in the widest, by over 2 eV, so levels may lie further from one edge or both than is given, and one just inside the true gap may be missed."], "on_the_method": {"known_error": "Only two deep acceptors' levels were checked, which were 0.06 and 0.13 eV deeper than measured."}}, "run_times": {"this_property": ["Our DFT code, r²SCAN single point (18 atoms, 75 k-points): 6 s on 4 vCPUs (Intel Xeon).", "Our DFT code, HSE06 single point with band energies (18 atoms, 3×3×3 k-mesh, bands at 2 k-points): 27 s on 16 vCPUs (AMD EPYC).", "Our DFT code, r²SCAN single point with band energies (18 atoms, 75 k-points, bands at 4 k-points): 13 s on 4 vCPUs (Intel Xeon).", "Our DFT code, r²SCAN DFPT Γ-point phonons, permittivity and Born charges with their ground state (18 atoms, 75 k-points, further k-points of its own for the field's response): 41 s on 16 vCPUs (Intel Xeon).", "pydefect, finite-size charge corrections, 27 runs: 1 to 6 s each on 4 vCPUs (AMD EPYC), summing to 86 s.", "Its runs, timed or not, include those on the perfect crystal, and the semilocal search for the defect's structures."]}}